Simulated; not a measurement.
{"material": "amorphous Tb₀.₉Ta₀.₁O₁.₃₇N₀.₁₅ on GaN", "family": "amorphous insulators on GaN and silicon carbide", "design": {"channel": "GaN", "host": "Tb", "guest": "Ta", "share": 0.1, "nitrogen": 0.1}, "what": "one cell of amorphous Tb₀.₉Ta₀.₁O₁.₃₇N₀.₁₅", "formula": "Ta4Tb36N6O55", "method": "Quenched from the melt with the learned potential PET-MAD, which also gave the vibrations, and relaxed with its cell in r²SCAN (our DFT code). The gap with vibrations is from one snapshot, so its difference from the gap at rest is noisy. A gap is at Γ. It passes over one filled level for every 20 anions, and up to as many empty ones that are spread over fewer than ten atoms. The optical permittivity is from r²SCAN in VASP.", "check_against_measurements": {"summary": "Barriers for holes were compared with 18 photoemission values from three groups, mostly of simple oxides on GaN. A change of insulator within one group's values was 0.63 eV off, against 1.03 eV for predicting no change, but among the metal oxides alone it was hardly better than predicting no change. Barriers for electrons failed the same check (1.6 eV off, no better than no change), and oxynitrides, the interface's own dipole and the other properties are unchecked.", "properties": {"barrier for holes": {"bar": "missed, with an error in a change of 0.63 eV, where 0.5 was allowed and predicting no change gives 1.03", "least_change_taken_as_resolved": "0.65 eV"}}, "failed": {"barrier for electrons": "an error in a change of 1.63 eV, against a bar of 0.50 and 1.60 for predicting no change"}}, "known_limit": "Against 12 measured cases on GaN and SiC, ten of this method's conduction edges were within about 0.8 eV, as often high as low. MgO's was about 3 eV too low, and that of an oxide of Al and Ti 1.5 eV too high. So a change in the barrier for electrons between insulators was no better than predicting none. Where our DFT code holds a lanthanide's 4f shell in the core, it uses pslibrary's PAW files with an added f projector. That projector was set by agreement with VASP, so a repeat in VASP isn't wholly independent.", "caveats": ["The learned potential treated Tb as Y. DFT has Tb with its 4f shell in the core, so the edges leave out any 4f levels.", "By our own rule, a cell is partly crystallised if its cations' strongest Bragg peak is over half a perfect crystal's. Glassy ones have 0.15 to 0.4 of it, and some lie between.", "The hybrid's gaps of these glasses can miss those of real films by about 2 eV either way. Silica's is 9.9 eV against a measured 8.9 (Afanas'ev and Stesmans, 2000), and MgO's barriers on GaN are 2.3 eV for holes and 0.1 for electrons, against a measured 1.2 and 2.8 (Supardan and colleagues, 2019)."], "quench_ps": 13.8, "partly_crystallised": true, "density_g_cm3": 8.147, "optical_permittivity_zz": 4.253, "gap_ev": {"r2scan": 3.015, "hse06": 3.826, "dielectric_dependent_pbe0": 4.445, "dielectric_dependent_pbe0_with_vibrations": 4.21}, "cations": {"Ta": {"anions_around": 5.25, "median_bond_angstrom": 1.959}, "Tb": {"anions_around": 6.278, "median_bond_angstrom": 2.324}}, "largest_force_left_ev_angstrom": 0.031, "structure_from_learned_potential": {"lattice_angstrom": [[11.455, 0.0, 0.0], [0.0, 11.455, 0.0], [0.0, 0.0, 11.455]], "sites_fractional": [["O", 0.4012, 0.4018, 0.5576], ["O", 0.3613, 0.3585, 0.8653], ["O", 0.743, 0.4571, 0.178], ["O", 0.1354, 0.5535, 0.9811], ["Tb", 0.6811, 0.8054, 0.499], ["O", 0.6065, 0.2052, 0.5636], ["O", 0.2826, 0.0004, 0.2965], ["O", 0.6156, 0.6504, 0.8947], ["N", 0.9553, 0.8902, 0.0879], ["Ta", 0.657, 0.0729, 0.2457], ["Tb", 0.8171, 0.2783, 0.9658], ["O", 0.1465, 0.2918, 0.5642], ["O", 0.4429, 0.8473, 0.9546], ["Tb", 0.5345, 0.0159, 0.9372], ["O", 0.707, 0.6887, 0.1405], ["O", 0.5584, 0.9529, 0.5521], ["Tb", 0.9872, 0.7942, 0.6462], ["O", 0.0586, 0.7135, 0.4811], ["Tb", 0.5236, 0.4848, 0.8513], ["O", 0.442, 0.8089, 0.2027], ["Tb", 0.646, 0.5839, 0.3126], ["Tb", 0.8331, 0.8274, 0.2231], ["Tb", 0.0151, 0.2126, 0.724], ["Tb", 0.2411, 0.6837, 0.5842], ["O", 0.1471, 0.0806, 0.7937], ["Tb", 0.7515, 0.3391, 0.6246], ["Tb", 0.2625, 0.3981, 0.6978], ["Tb", 0.7896, 0.018, 0.7548], ["O", 0.9184, 0.2496, 0.1318], ["O", 0.1557, 0.5527, 0.7183], ["Tb", 0.2421, 0.9657, 0.6691], ["N", 0.9351, 0.6169, 0.198], ["O", 0.5111, 0.0985, 0.312], ["Tb", 0.9009, 0.0436, 0.4728], ["Ta", 0.5191, 0.0825, 0.6419], ["O", 0.2257, 0.4849, 0.2157], ["Ta", 0.8281, 0.5781, 0.0843], ["Tb", 0.5104, 0.5653, 0.5778], ["Tb", 0.7723, 0.7256, 0.8113], ["Tb", 0.5283, 0.709, 0.0559], ["O", 0.6835, 0.9258, 0.3245], ["Tb", 0.05, 0.403, 0.1351], ["N", 0.5239, 0.6915, 0.4155], ["O", 0.9068, 0.4403, 0.0052], ["Tb", 0.4777, 0.2793, 0.4404], ["Tb", 0.5049, 0.7907, 0.7694], ["Tb", 0.0439, 0.9465, 0.9171], ["Tb", 0.2444, 0.674, 0.8579], ["O", 0.1039, 0.1716, 0.3005], ["O", 0.3918, 0.5989, 0.969], ["O", 0.0852, 0.0118, 0.5408], ["O", 0.6134, 0.1202, 0.7802], ["O", 0.9002, 0.1241, 0.8753], ["O", 0.7985, 0.4382, 0.4601], ["O", 0.6289, 0.3818, 0.9864], ["O", 0.6709, 0.2333, 0.1676], ["N", 0.2039, 0.7638, 0.2239], ["O", 0.3118, 0.2673, 0.3545], ["O", 0.6537, 0.0078, 0.097], ["O", 0.5055, 0.5369, 0.1698], ["Tb", 0.2986, 0.9015, 0.0991], ["Tb", 0.9994, 0.072, 0.1735], ["O", 0.9068, 0.8753, 0.8028], ["O", 0.1824, 0.8179, 0.9716], ["Tb", 0.9958, 0.5053, 0.8278], ["O", 0.6173, 0.4495, 0.6936], ["O", 0.1219, 0.3287, 0.8218], ["Tb", 0.4407, 0.9031, 0.3724], ["Tb", 0.1896, 0.4072, 0.3926], ["O", 0.4282, 0.3109, 0.1308], ["O", 0.1916, 0.2941, 0.0702], ["O", 0.0021, 0.416, 0.3253], ["O", 0.6399, 0.7128, 0.6558], ["O", 0.9624, 0.9366, 0.3267], ["O", 0.8748, 0.3547, 0.7768], ["O", 0.6614, 0.8936, 0.832], ["O", 0.9056, 0.6336, 0.703], ["O", 0.3761, 0.1284, 0.5671], ["O", 0.7909, 0.698, 0.3824], ["Tb", 0.1376, 0.8624, 0.3707], ["Tb", 0.2897, 0.1697, 0.1897], ["O", 0.828, 0.9096, 0.5806], ["O", 0.4238, 0.9857, 0.7528], ["O", 0.2689, 0.568, 0.4394], ["N", 0.1644, 0.8078, 0.7248], ["Tb", 0.3061, 0.4498, 0.0442], ["O", 0.1521, 0.0589, 0.0579], ["Tb", 0.0729, 0.7189, 0.0925], ["Tb", 0.203, 0.1395, 0.4555], ["Tb", 0.3416, 0.6388, 0.2801], ["Ta", 0.5749, 0.3744, 0.1474], ["N", 0.3943, 0.6341, 0.7129], ["O", 0.8572, 0.164, 0.6172], ["O", 0.38, 0.0864, 0.0267], ["O", 0.7976, 0.1331, 0.3293], ["Tb", 0.2402, 0.1908, 0.9199], ["O", 0.2948, 0.858, 0.4984], ["O", 0.8895, 0.6543, 0.95], ["Tb", 0.9343, 0.5803, 0.4101], ["Tb", 0.8192, 0.3225, 0.2982], ["O", 0.5909, 0.3851, 0.3259]]}, "structure_after_r2scan": {"lattice_angstrom": [[11.485, 0.117, -0.057], [0.117, 11.459, -0.012], [-0.057, -0.012, 11.477]], "sites_fractional": [["O", 0.3797, 0.3968, 0.5426], ["O", 0.3644, 0.36, 0.868], ["O", 0.7573, 0.4396, 0.1841], ["O", 0.1404, 0.5511, 0.9879], ["Tb", 0.6931, 0.7993, 0.5034], ["O", 0.5989, 0.1993, 0.5645], ["O", 0.2029, 0.036, 0.2874], ["O", 0.6135, 0.6541, 0.8883], ["N", 0.9576, 0.8969, 0.0878], ["Ta", 0.6445, 0.0731, 0.2448], ["Tb", 0.8189, 0.2679, 0.988], ["O", 0.1388, 0.3027, 0.5733], ["O", 0.4448, 0.8466, 0.9511], ["Tb", 0.5442, 0.0121, 0.9392], ["O", 0.7118, 0.6775, 0.1411], ["O", 0.5583, 0.9436, 0.5657], ["Tb", 0.9894, 0.8022, 0.6456], ["O", 0.0665, 0.7076, 0.4826], ["Tb", 0.5257, 0.4873, 0.8435], ["O", 0.4423, 0.8182, 0.1988], ["Tb", 0.6603, 0.5723, 0.3176], ["Tb", 0.8155, 0.8399, 0.2085], ["Tb", 0.0092, 0.2209, 0.7222], ["Tb", 0.2406, 0.6896, 0.5886], ["O", 0.1447, 0.0864, 0.7904], ["Tb", 0.7497, 0.3428, 0.614], ["Tb", 0.2596, 0.3962, 0.7032], ["Tb", 0.7874, 0.0228, 0.751], ["O", 0.9376, 0.2421, 0.1384], ["O", 0.1567, 0.5549, 0.7199], ["Tb", 0.2408, 0.9744, 0.6634], ["N", 0.9439, 0.6025, 0.1928], ["O", 0.4893, 0.0959, 0.2959], ["Tb", 0.8863, 0.0459, 0.4642], ["Ta", 0.514, 0.0798, 0.6454], ["O", 0.2416, 0.4929, 0.2218], ["Ta", 0.8317, 0.5654, 0.0845], ["Tb", 0.4956, 0.5641, 0.5635], ["Tb", 0.7742, 0.7274, 0.8093], ["Tb", 0.5336, 0.7059, 0.0543], ["O", 0.6708, 0.9323, 0.3377], ["Tb", 0.0652, 0.4144, 0.1356], ["N", 0.5352, 0.6982, 0.4085], ["O", 0.9134, 0.4307, 0.0035], ["Tb", 0.4691, 0.2675, 0.4385], ["Tb", 0.5052, 0.7917, 0.7636], ["Tb", 0.0428, 0.9545, 0.9136], ["Tb", 0.2452, 0.6699, 0.8603], ["O", 0.9969, 0.1719, 0.3656], ["O", 0.3952, 0.6007, 0.9706], ["O", 0.0802, 0.004, 0.541], ["O", 0.6087, 0.1203, 0.7842], ["O", 0.8982, 0.1287, 0.8738], ["O", 0.8025, 0.4457, 0.4496], ["O", 0.6367, 0.397, 0.9891], ["O", 0.6703, 0.2147, 0.1379], ["N", 0.2062, 0.7733, 0.221], ["O", 0.2924, 0.2629, 0.3525], ["O", 0.669, 0.9793, 0.1105], ["O", 0.5146, 0.5351, 0.1697], ["Tb", 0.2983, 0.9019, 0.0844], ["Tb", 0.0222, 0.0609, 0.1847], ["O", 0.9069, 0.8778, 0.8044], ["O", 0.1781, 0.8159, 0.9678], ["Tb", 0.9944, 0.5057, 0.8273], ["O", 0.602, 0.4433, 0.6764], ["O", 0.1209, 0.3316, 0.8284], ["Tb", 0.4596, 0.8848, 0.3797], ["Tb", 0.2148, 0.4272, 0.4062], ["O", 0.4404, 0.3087, 0.1316], ["O", 0.2044, 0.2924, 0.0809], ["O", 0.0294, 0.4185, 0.3305], ["O", 0.6403, 0.7051, 0.6539], ["O", 0.949, 0.9248, 0.3265], ["O", 0.8769, 0.3671, 0.7578], ["O", 0.6621, 0.893, 0.8295], ["O", 0.9104, 0.641, 0.7004], ["O", 0.3717, 0.1252, 0.5659], ["O", 0.797, 0.7001, 0.3737], ["Tb", 0.1339, 0.8633, 0.3735], ["Tb", 0.3132, 0.1661, 0.1864], ["O", 0.8274, 0.9096, 0.5867], ["O", 0.4203, 0.9909, 0.7591], ["O", 0.3077, 0.5873, 0.4422], ["N", 0.1696, 0.815, 0.725], ["Tb", 0.3218, 0.4477, 0.0496], ["O", 0.1586, 0.0605, 0.0463], ["Tb", 0.0702, 0.7242, 0.0942], ["Tb", 0.1642, 0.1533, 0.4507], ["Tb", 0.3516, 0.6477, 0.2723], ["Ta", 0.5873, 0.3704, 0.1496], ["N", 0.3959, 0.6283, 0.713], ["O", 0.8502, 0.1647, 0.617], ["O", 0.3884, 0.0822, 0.0274], ["O", 0.7597, 0.1437, 0.341], ["Tb", 0.2406, 0.1915, 0.9193], ["O", 0.2996, 0.8592, 0.4915], ["O", 0.8858, 0.6466, 0.9506], ["Tb", 0.943, 0.5817, 0.4041], ["Tb", 0.8609, 0.3068, 0.3108], ["O", 0.5876, 0.3733, 0.3246]]}, "run_times": ["r²SCAN and HSE06 on the channel's crystal in our DFT code (4 atoms): 11 s on 16 vCPUs (Intel Xeon).", "melt, quench and vibrations of the glass with PET-MAD, 6 runs (101 atoms): 936 to 1,481 s each on 4 vCPUs (AMD EPYC, Intel Xeon).", "r²SCAN relaxation of the glass in our DFT code, 6 runs (101 atoms): 205 to 539 s each on 16 vCPUs (AMD EPYC, Intel Xeon).", "levels of the glass in our DFT code, once with HSE06 and twice with dielectric-dependent PBE0, 6 runs (101 atoms): 246 to 624 s each on 16 vCPUs (AMD EPYC, Intel Xeon).", "melt and quench of the insulator on the channel with PET-MAD, 10 runs (280 atoms): 684 to 1,571 s each on 16 vCPUs (AMD EPYC, Intel Xeon).", "r²SCAN relaxation of the stack in our DFT code, 10 runs (370 atoms): 398 to 1,507 s each on 16 vCPUs (AMD EPYC, Intel Xeon)."]}